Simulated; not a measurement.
{"formula": "YTiZn4", "space_group": "F-43m", "property": "relaxed structure and formation energy", "method": {"name": "r²SCAN", "program": "dft", "known_error": "On alloys and other crystals with few anions or none in our tests, it missed measured formation enthalpies by 0.05 eV per atom and volumes by 1.5% on average. Its competing phases and elements may have used any of our builds. Put on one zero, their energies agreed within 0.13 meV per atom in nine of ten, but about one magnetic run in fifty ended in another state."}, "notes": ["A learned potential took the relaxation's first steps, and DFT finished it. No distortion of lower symmetry was looked for, except any that an order of spins or orbitals brings, so the crystal may be unstable against one.", "The hull is built from a list of measured and predicted phases of these elements, in the same method. Most of those were relaxed by a learned potential and then loosely by DFT, which in a few left the potential's cell as it was.", "In our tests the cohesive energies of 22 transition metals missed by 0.4 eV per atom on average, and a compound carries its elements' errors in proportion.", "The states at the Fermi level are averaged over about 0.1 eV.", "The formation energy is relative to hcp Y (ferromagnetic in r²SCAN, unlike the real metal; the moments lower that metal by about 40 meV per Y atom), ω-Ti (lower in r²SCAN than its usual form) and hcp Zn.", "Our list of phases has no other structure of this formula, so none was compared.", "r²SCAN can give a metal moments that are too large, or that the real one lacks, and can choose the wrong order."], "caution": "Some of these results are doubtful; see the notes after them.", "structure": {"cell": {"a": 7.412}, "sites": [["Y", "4a", 0, 0, 0], ["Ti", "4c", 0.25, 0.25, 0.25], ["Zn", "16e", 0.6242, 0.6242, 0.6242]], "relaxed_in": "r²SCAN", "before_relaxation": {"source": "a calculated one from the Alexandria database", "space_group": "F-43m", "cell": {"a": 7.467}, "sites": [["Y", "4a", 0, 0, 0], ["Ti", "4c", 0.25, 0.25, 0.25], ["Zn", "16e", 0.6242, 0.6242, 0.6242]]}}, "values": {"formation_energy_eV_per_atom": -0.302, "energy_above_hull_meV_per_atom": 69, "cohesive_energy_eV_per_atom": 2.75, "band_gap_eV": 0.0, "states_at_fermi_level_per_eV_per_atom": 0.51, "unenhanced_sommerfeld_coefficient_mJ_per_K2_per_mol_of_atoms": 1.2, "density_g_per_cm3": 6.5, "volume_Å3_per_atom": 16.97, "magnetic_order": "ferromagnetic", "kind_of_order_is_decided_in_this_method": false, "net_moment_μB_per_formula_unit": 2.65, "dimensions_of_bonding": 3, "is_polar": false, "nearest_neighbours_Å": {"Zn–Zn": 2.6, "Ti–Zn": 3.07, "Y–Zn": 3.07}, "neighbours": {"Y": "12 Zn at 3.07 Å and 4 Ti at 3.21 Å", "Ti": "12 Zn at 3.07 Å and 4 Y at 3.21 Å", "Zn": "6 Zn (3 at 2.60 and 3 at 2.64 Å), 3 Ti at 3.07 Å and 3 Y at 3.07 Å [icosahedron]"}, "lowest_mixture_of_other_formulas": [{"formula": "TiZn2", "space_group": "P6_3/mmc", "share_of_atoms": 0.5, "formation_energy_eV_per_atom": -0.29, "structure_is_from": "the Materials Project"}, {"formula": "YZn2", "space_group": "Imma", "share_of_atoms": 0.5, "formation_energy_eV_per_atom": -0.453, "structure_is_by_analogy": true}], "energy_above_that_mixture_meV_per_atom": 69}, "notes_on_the_results": {"notes": ["The magnetic order is undecided, since the lowest states are too close to rank with confidence."]}, "run_times": {"relaxation_and_ground_state": ["The learned potential PET-MAD, first guess at the structure, which DFT may not use (6 atoms): 9 s on 4 vCPUs (AMD EPYC).", "r²SCAN single point, 7 runs: from 6 s (6 atoms, 432 k-points, light settings) to 17 s (12 atoms, 256 k-points, spin-polarised, light settings) on 4 vCPUs, summing to 88 s.", "r²SCAN single point, 2 runs (spin-polarised): 33 s (12 atoms, 512 k-points) and 40 s (24 atoms, 128 k-points, light settings) on 16 vCPUs (Intel Xeon).", "r²SCAN relaxation (6 atoms, 7×7×7 k-mesh, spin-polarised, 5 steps): 18 s on 4 vCPUs (Intel Xeon).", "r²SCAN single point with band energies (6 atoms, 1,024 k-points, bands at 83 k-points, spin-polarised): 38 s on 4 vCPUs (Intel Xeon).", "Together these used 30 vCPU-minutes."]}}